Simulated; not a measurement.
{"formula": "Y2RuSnC", "space_group": "P4/mmm", "property": "optical response and colour of a metal", "method": {"name": "r²SCAN", "program": "dft", "known_error": "In our tests on 21 metals, its reflectance near 633 nm missed the measured one by 4 percentage points in the median, but by 19 to 28 in copper, TiN and AuAl₂, and in an earlier test by 38 in VN."}, "notes": ["The spectrum is that of independent particles, without local fields or spin–orbit coupling. The free electrons' damping isn't calculated, but taken as 0.1 eV. The transitions between bands are smeared by 0.1 eV, and their lifetimes, which would smooth peaks and dips, are left out.", "A reflectance is a flat surface's at normal incidence, and the colour is that of its mirror reflection in daylight. They and ε are means over polarisations. The film is free-standing and has that mean ε, and the sunlight is AM1.5G. The sphere is far smaller than the wavelength, and a value for a range is a mean over photon energy. The dip is the lowest clear local minimum from 390 to 750 nm, and its place is only rough.", "The lowest plasmon is taken as the first energy at which ε₁ rises through zero with an ε₂ under 2, or under 5 if that zero is sharp. The strongest peak of energy loss can lie far higher. Over 8 eV ε₁ often grazes zero, so the plasmon can be many eV wide, and another zero could have counted. Its energy hasn't been tested against measurement."], "structure": {"cell": {"a": 4.987, "c": 3.975}, "sites": [["Y", "2e", 0, 0.5, 0.5], ["Ru", "1a", 0, 0, 0], ["Sn", "1c", 0.5, 0.5, 0], ["C", "1b", 0, 0, 0.5]], "relaxed_in": "r²SCAN", "starting_structure": "a calculated one from the Alexandria database"}, "values": {"unscreened_plasma_energy_of_free_electrons_eV": 4.98, "least_unscreened_plasma_energy_over_polarisations_eV": 4.57, "polarisation_of_plasmon_and_onset": "along c", "lowest_plasmon_eV": 15.59, "interband_onset_eV": null, "reflectance_percent": {"450 nm": 54, "550 nm": 51, "633 nm": 52, "650 nm": 52}, "permittivity_at_633_nm": {"ε1": -0.69, "ε2": 17}, "dip_in_reflectance": {"wavelength_nm": 570, "reflectance_percent": 49}, "interband_ε2": {"0.5 eV": 45, "0.75 eV": 32, "1 eV": 21, "1.25 eV": 17, "1.5 eV": 16, "2 eV": 17, "3 eV": 11, "5 eV": 7.5}, "plasmonic_quality_−ε1/ε2_at_633_nm": 0.04, "colour_CIELAB": {"L*": 77, "a*": 0, "b*": -3, "C*": 3}, "sunlight_absorbed_by_an_opaque_piece_percent": 43, "daylight_through_a_10_nm_film_percent": 26, "width_of_hyperbolic_range_eV": 0.0, "absorption_of_a_small_sphere_in_water_um2_per_um3": {"400 to 700 nm": 17, "700 to 1350 nm": 7.2}, "mean_interband_ε2_from_800_to_2500_nm": 25}, "ground_state": {"method": "r²SCAN", "program": "dft", "energy_above_hull_meV_per_atom": 63, "magnetic_order": "none"}, "notes_on_the_results": {"notes": ["The free electrons' plasma energy is 4.98 eV (4.6 across c and 5.7 along c). The plasmon is given for light polarised along c, where the crystal conducts best. That polarisation's ε₁ first rises through zero at 4.24 eV, but with an ε₂ of 6.9 that is too damped to count as a plasmon. The lowest zero that is sharp, or has little loss, is the plasmon at 15.59 eV.", "Up to 8 eV, the mean ε₂ of the transitions between bands has local peaks of 49 at 0.4 eV and 8.3 at 6.1 eV. For light polarised along c, the ε₂ of the transitions between bands is already over 1 at 0.3 eV, the lowest energy that is looked at, so no onset is given. A clear window, in which it stays under 1 just above the plasmon, is looked for only where the plasmon lies under 5 eV.", "At 633 nm, by axis, ε is 1.5 + 16i across c and −5.2 + 20i along c. Depending on the polarisation, it reflects 48% across c and 59% along c, a contrast of 11 points.", "The absorption of a small sphere of it in water has no strong, clear peak between 0.5 and 5 eV, but rises to 64 μm² per μm³ by 5 eV. The sphere's plasmon needs ε₁ near −3.5 and a small ε₂.", "From 1.42 eV to 2.58 eV, ε₁ is negative for one polarisation and positive for another, and that is the widest of several such stretches. But to count as hyperbolic it has to be larger in size than ε₂ in both, and no such range is 0.05 eV wide. Within that stretch it comes nearest at 1.68 eV, where ε is 3.3 + 17i across c and −4.6 + 24i along c."]}, "run_times": {"this_property": ["r²SCAN single point with independent-particle optics (5 atoms, 588 k-points, 294-point k-mesh for the optics, 75 bands, k·p interpolation between the k-points): 31 s on 4 vCPUs (AMD EPYC)."]}}